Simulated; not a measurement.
{"formula": "Ti3CSe", "space_group": "Cmcm", "property": "electron–phonon coupling and superconductivity", "method": {"name": "Harmonic phonons and their coupling to the electrons by linear response in r²SCAN, without spin–orbit coupling, and then the isotropic Eliashberg equations, with an assumed μ* of 0.13, the conventional value (arXiv:cond-mat/9604124), which we take at the phonons' root mean square energy", "program": "dft", "known_error": "In our tests on 39 superconductors it gave 0.3 to 5.5 times the measured transition temperature, and typically 1.3 times, on 20 its λ was typically 1.5 times the value inferred from experiment, and a few metals that hardly superconduct, or don't, got transitions of up to 12 K."}, "notes": ["The mesh of phonons stands for a supercell 13 Å wide. The electrons' smearing of 0.4 eV, with which the phonons were calculated, can hide a weak charge-density wave. For the sums over the Fermi surface, the phonons and their coupling were interpolated onto a much denser mesh.", "A transition temperature of zero means that none was found down to 0.1 K.", "Our own script gets the gap at 0 K, which is Δ and not 2Δ, from the isotropic transition by Mitrović's fit, the coherence length from that gap, and the penetration depth from λ and the plasma energy, as means over directions for a crystal without defects."], "caution": "Some of these results are doubtful; see the notes after them.", "values": {"electron_phonon_coupling_lambda": 0.36, "lambda_by_the_element_that_moves": {"Ti": 0.23, "C": 0.04, "Se": 0.09}, "three_lowest_branches_share_of_lambda_percent": 25, "most_strongly_coupled_share_of_the_zone_that_gives_half_of_lambda_percent": 35, "superconducting_temperature_K": 0.18, "superconducting_temperature_at_other_mu_star_K": {"0.10": 0.53, "0.16": 0}, "superconducting_temperature_anisotropic_K": 0.2, "superconducting_temperature_by_mcmillans_formula_K": 0.21, "superconducting_temperature_by_allen_and_dynes_formula_K": 0.21, "superconducting_gap_meV": 0.027, "london_penetration_depth_nm": 93, "coherence_length_nm": 1600, "sommerfeld_coefficient_with_phonon_enhancement_mJ_per_K2_per_mol_of_formula_units": 6.4, "states_of_both_spins_at_fermi_level_per_eV_per_atom": 0.4, "plasma_energy_eV": 2.5, "root_mean_square_fermi_speed_1e6_m_per_s": 0.28, "coupling_weighted_logarithmic_mean_phonon_energy_meV": 24, "coupling_weighted_root_mean_square_phonon_energy_meV": 33, "lambda_times_mean_square_phonon_energy_meV2": 390, "phonon_energy_below_which_half_of_lambda_lies_meV": 27, "highest_phonon_energy_meV": 84}, "structure": {"cell": {"a": 3.244, "b": 10.604, "c": 8.025}, "sites": [["Ti", "4c", 0, 0.0546, 0.25], ["Ti", "8f", 0, 0.3732, 0.0552], ["C", "4a", 0, 0, 0], ["Se", "4c", 0, 0.7418, 0.25]], "relaxed_in": "r²SCAN", "starting_structure": "a calculated one from the Alexandria database"}, "ground_state": {"method": "r²SCAN", "program": "dft", "energy_above_hull_meV_per_atom": 0, "magnetic_order": "none"}, "notes_on_the_results": {"notes": ["The density of states is averaged over much less than 0.1 eV, and a mean over that range differs from it.", "The anisotropic transition temperature is from equations that let the gap vary over the Fermi surface, and follow the density of states away from the Fermi level. At a quarter of that temperature, the middle 90% of the states at the Fermi level have gaps of 0.016 to 0.036 meV, a spread of 74% of their mean. With a transition under 1 K, that spread is unsure, and isn't among the values.", "With an eighth of the points on the mesh for the Fermi surface, λ comes out within 1%, and the transition within 0.1 K. The full mesh's density of states is within 3% of the converged one. The phonons' own mesh wasn't refined. At q = (0, 0, 0.5), q = (0, 1, 0.5) and q = (0.5, 0.5, 0) in the reciprocal axes of the cell that is given, where a distortion would double the primitive cell, the phonons are merely interpolated, so an instability there could be missed."]}, "run_times": {"this_property": ["r²SCAN single point, 2 runs (10 atoms): 8 s (80 k-points) and 25 s (600 k-points) on 4 vCPUs (Intel Xeon).", "r²SCAN relaxation (10 atoms, 288 k-points, 4 steps): 19 s on 4 vCPUs (AMD EPYC).", "r²SCAN DFPT electron–phonon coupling with its ground state, Boltzmann resistivity and Eliashberg equations (10 atoms, 324 k-points, 12-point q-mesh, 6,144-point fine k- and q-mesh): 3.4 h on 60 vCPUs (Intel Xeon).", "Together these used 203 vCPU-hours."]}}